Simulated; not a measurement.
{"formula": "Y5Pd2", "space_group": "C2/c", "property": "magnetic ground state among collinear orders", "method": {"name": "r²SCAN", "program": "dft", "known_error": "On metals with no moment on V to Ni or in an f shell in our tests, it told rightly whether a magnet has a net moment or is an antiferromagnet in 4 of 7, gave moments to 7 of 18 that have no magnetic order, and made weak magnets' moments several times too large. Its competing phases and elements may have used any of our builds. Put on one zero, their energies agreed within 0.13 meV per atom in nine of ten, but about one magnetic run in fifty ended in another state."}, "notes": ["The polarisation is averaged over about 0.1 eV."], "caution": "Some of these results are doubtful; see the notes after them.", "structure": {"cell": {"a": 16.809, "b": 6.553, "c": 7.047, "beta": 96.56}, "sites": [["Y", "4e", 0, 0.0676, 0.25], ["Y", "8f", 0.0958, 0.3906, 0.925], ["Y", "8f", 0.2185, 0.064, 0.3122], ["Pd", "8f", 0.1104, 0.2024, 0.5689]], "relaxed_in": "r²SCAN", "starting_structure": "a calculated one from the Alexandria database"}, "values": {"magnetic_order": "ferromagnetic", "kind_of_order_is_decided_in_this_method": false, "net_moment_μB_per_formula_unit": 0.32, "magnetisation_T": 0.019, "spin_polarisation_at_fermi_level_percent": 12, "list_of_orders": [{"order": "parallel spins", "energy_meV_per_magnetic_atom": -1.8}, {"order": "no moments", "energy_meV_per_magnetic_atom": 0}]}, "ground_state": {"method": "r²SCAN", "program": "dft", "energy_above_hull_meV_per_atom": 12}, "notes_on_the_results": {"notes": ["By their coarse meshes of k-points, the list's energies can be several meV off.", "The magnetic order is undecided, since the lowest states are too close to rank with confidence. One of them has no moments, and the values are for another. The moment lies between the atoms. DFT often gives a metal weak moments that the real one lacks, so this one's may not be real.", "No state is clearly lower than this one, of those found from 11 collinear starts. The list's distances and energies, per magnetic atom, are from rougher runs with fewer k-points, on the structure relaxed from parallel spins. With the full k-points, and relaxed only where that promised a gain, the best other state lies 2.1 meV per magnetic atom higher. One rougher run, whose opposed spins are slight within the atomic spheres, ended 0.9 meV per magnetic atom above parallel spins, and isn't counted among the other states. The atoms that count as magnetic here are 4/5 of the Y and all of the Pd."]}}